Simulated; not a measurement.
{"formula": "Ca3Fe2Hf2SiO12", "space_group": "I4_1/acd", "property": "refractive index and optical absorption", "method": {"name": "r²SCAN+U by independent particles, moved to HSE06's gap, without excitons, local fields, phonons or spin–orbit coupling", "program": "dft", "known_error": "We have no test on magnets, and in our tests on 54 other crystals with direct gaps over 1.2 eV, it missed the refractive index measured below the gap by 3% on average."}, "notes": ["In a magnet one shift for all transitions is crude, and those within an ion's own shell, which colour many such crystals, are missing.", "The onsets share the error of HSE06's gap. In our tests on 44 magnetic insulators of 3d metals, HSE06 missed the measured gap, mostly an edge of absorption, by 0.7 eV on average, and was usually too wide.", "The remaining notes are on the crystal's structure and ground state.", "In our tests on oxides, the gap in r²SCAN with a U missed measured ones by 0.5 eV on average, and was about as often too wide as too narrow.", "r²SCAN+U can choose the wrong magnetic order, or give one to a crystal that really has none."], "values": {"refractive_index_at_long_wavelengths": 1.9, "electronic_permittivity": 3.62, "refractive_index_at_589_nm": 1.94, "refractive_index_at_589_nm_by_polarisation": {"across c": 1.95, "along c": 1.93}, "birefringence_at_long_wavelengths": 0.011, "birefringence_at_589_nm": 0.014, "abbe_number": 33, "onset_of_direct_absorption_at_1_per_μm_eV": 4.43, "onset_above_band_gap_eV": 0.05, "onset_of_direct_absorption_at_10_per_μm_eV": 4.82, "direct_absorption_at_589_nm_per_μm": 0, "efficiency_of_an_ideal_solar_cell_0.5_μm_thick_by_direct_absorption_percent": 0.0}, "structure": {"origin_choice": 2, "cell": {"a": 12.67, "c": 12.439}, "sites": [["Ca", "8b", 0, 0.25, 0.125], ["Ca", "16e", 0.1244, 0, 0.25], ["Fe", "16e", 0.3742, 0, 0.25], ["Hf", "16c", 0, 0, 0], ["Si", "8a", 0, 0.25, 0.375], ["O", "32g", 0.0279, 0.0584, 0.6523], ["O", "32g", 0.0423, 0.1563, 0.9553], ["O", "32g", 0.1514, 0.0256, 0.4479]], "relaxed_in": "r²SCAN+U (U = 2.5 eV on Fe)", "starting_structure": "a calculated one from the Materials Project"}, "ground_state": {"method": "r²SCAN+U", "program": "dft", "energy_above_hull_meV_per_atom": 0, "magnetic_order": "antiferromagnetic"}, "notes_on_the_results": {"notes": ["Every transition is moved up by 1.10 eV, which makes the least direct gap 4.38 eV, as in HSE06. That is also its band gap, to within 0.02 eV.", "The transition across r²SCAN+U's least direct gap, at Γ, is weak: its Kane energy 2|p|²/m is 0.02 eV, as a mean over polarisations (0.00 across c and 0.05 along c). The first transition at that point whose mean Kane energy is 1 eV or more lies 1.95 eV higher.", "The polarisations' onsets lie close together: their spread, from where one reaches 1 per μm to where all do, is 0.02 eV.", "Up to 11 eV, the mean ε₂, smoothed by 0.1 eV, has peaks of 2.3 at 5.7 eV and 4.7 at 8.5 eV."]}, "run_times": {"this_property": ["HSE06 single point with band energies (80 atoms, 4 k-points, bands at 1 k-point, spin-polarised): 83 s on 32 vCPUs (AMD EPYC).", "r²SCAN+U single point with independent-particle optics (80 atoms, 45 k-points, 741 bands, k·p interpolation between the k-points, spin-polarised): 16 min on 16 vCPUs (Intel Xeon).", "r²SCAN+U single point with independent-particle optics (80 atoms, 45 k-points, 1 k-point for the optics, 259 empty bands, spin-polarised): 4.2 min on 16 vCPUs (AMD EPYC).", "Together these used 6.1 vCPU-hours."]}}